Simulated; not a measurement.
{"formula": "Cu2MnTe2", "space_group": "F-43m", "property": "magnetic ordering temperature, exchange couplings and magnons", "method": {"name": "r²SCAN linear response, with a classical Monte Carlo", "program": "The DFT code and UppASD 6.0.2"}, "notes": ["The spins are turned slightly, with all the electrons free to relax, and the energy is mapped on E = −Σ J e·e over pairs of unit vectors, so a positive J favours parallel spins.", "The Curie–Weiss temperature is much rougher than an ordering temperature, and can have the wrong sign where couplings compete.", "A coupling's neighbours are the number of such pairs that an atom of its first site has, on average.", "With the same couplings, quantum spins S would have mean-field and Curie–Weiss temperatures (S + 1)/S times as large as these classical ones.", "The values leave out spin–orbit coupling.", "The remaining notes are on the crystal's structure and ground state.", "With spin–orbit coupling a gap in r²SCAN is usually too narrow, so it needn't be nearer the real one than the gap without.", "r²SCAN can choose the wrong magnetic order, or give one to a crystal that really has none."], "caution": "Some of these results are doubtful; see the notes after them.", "structure": {"cell": {"a": 12.035}, "sites": [["Cu", "4a", 0, 0, 0], ["Cu", "4c", 0.25, 0.25, 0.25], ["Cu", "24f", 0.2484, 0, 0], ["Mn", "16e", 0.6259, 0.6259, 0.6259], ["Te", "16e", 0.3729, 0.3729, 0.3729], ["Te", "16e", 0.8711, 0.8711, 0.8711]], "relaxed_in": "r²SCAN", "starting_structure": "a calculated one from the Materials Project"}, "values": {"neel_temperature_K": 12, "mean_field_temperature_K": 54, "curie_weiss_temperature_K": -216, "model_keeps_the_order": true, "magnon_bandwidth_meV": 8.2, "mean_spins_with_what_they_induce_μB": {"Mn": 4.92}, "chief_couplings": [{"pair": "Mn–Mn", "distance_Å": 4.22, "neighbours": 3, "spins": "67% opposed", "J_meV": -1.9}, {"pair": "Mn–Mn", "distance_Å": 4.29, "neighbours": 3, "spins": "67% opposed", "J_meV": -9.6}, {"pair": "Mn–Mn", "distance_Å": 7.37, "neighbours": 12, "spins": "33% opposed", "J_meV": -0.5}, {"pair": "Mn–Mn", "distance_Å": 8.51, "neighbours": 12, "spins": "67% opposed", "J_meV": {"from": -1.3, "to": -0.9}}]}, "ground_state": {"method": "r²SCAN", "program": "dft", "energy_above_hull_meV_per_atom": 39, "magnetic_order": "antiferromagnetic"}, "notes_on_the_results": {"notes": ["In this calculation it is an insulator.", "All of one atom's couplings add up to: Mn +14.4 meV. In such a sum each counts as positive where it favours this order. The model fades them out between 7 and 14 Å, and each sum is of the faded ones, though the chief couplings are given whole. Pairs that the crystal's symmetry relates have different couplings in this order, which no Heisenberg model on a rigid lattice would give. One cause may be that the order strains the cell, so that the pairs' lengths differ from those listed by up to 0.02 Å. The couplings are therefore averaged for all but the magnons, and then add up to: Mn +14.1 meV. In the model, parallel spins lie 35 meV per spin above this order, with the structure held.", "This order isn't quite stable in the model, but cooling it in UppASD finds nothing that is lower by a thousandth of its energy.", "The order's stiffness depends on distant couplings, which fade out of the model between 7 and 14 Å, so the Monte Carlo's figure is rough. Couplings that oppose this order cancel 60% of those that favour it. The Monte Carlo's figure is sensitive to errors in that share.", "The magnons are from linear spin-wave theory without anisotropy, and long waves travel at 5.2 km/s in the fastest direction and 2.1 in the slowest. But the long waves depend too much on distant couplings for that to be given as a value.", "The response is on a k-mesh of 32 points, with a smearing of 0.05 eV.", "For Cr, Mn, Fe and Ni, r²SCAN's couplings are usually too strong (judging by Alaei et al., arXiv:2504.15764). Classical spins order too low, which partly hides that in the temperature.", "The remaining notes are on the crystal's structure and ground state.", "In its magnetic order, a distortion strains the crystal by up to 0.3% and shifts atoms by up to 0.01 Å, which is averaged out in the structure that is given.", "The ground state's band edges weren't searched for again with spin–orbit coupling, so its gap with that may be too wide.", "Without a U, the gap in r²SCAN of a compound with moments on an open d shell can be several times too narrow."]}, "run_times": {"this_property": ["r²SCAN single point (40 atoms, 32 k-points, spin-polarised, light settings): 48 s on 16 vCPUs (AMD EPYC).", "r²SCAN single point with exchange couplings (40 atoms, 32 k-points, spin-polarised): 24 min on 60 vCPUs (Intel Xeon).", "UppASD, classical Heisenberg Monte Carlo temperature scan with the model's ground state and spin waves (8 spins and 360 couplings per cell, supercells of some thousands of spins): 3.6 min on 2 vCPUs (AMD EPYC).", "Together these used 24 vCPU-hours."]}}